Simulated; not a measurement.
{"molecule": "CrO(OH)", "what": "The cross section and rate for the ionisation of hydroxooxochromium by electrons, with its polarisability, in the gas", "formula": "HCrO2", "ligands": {"OH": "hydroxo"}, "about": "Each species is calculated as one molecule in vacuum, in its lowest form found. Molecules are chosen to fill series, and some have never been made.", "series": ["The ions of MO(OH), in the gas", "The ions of Cr(O)X, in the gas", "The ions of CrOₙ(OH), in the gas", "The ions of CrO(OH)ₙ, in the gas"], "method": {"structure": "The lowest form found of the neutral, a quartet, from starts that the learned potential OrbMol-v2 proposed. It was relaxed in ωB97X-D3(BJ), in PySCF.", "cross_section": "The binary-encounter-Bethe (BEB) model of Kim and Rudd (Phys. Rev. A 50, 3954), a formula with no fitted constant, on the binding and kinetic energies of Hartree–Fock orbitals from PySCF 2.15.1. Those are in def2-TZVP. The level with the largest share (97%) of the orbital that ωB97X-D3(BJ)'s ion lacks is moved to ωB97M-V's vertical ionisation energy, as is any that lies above that, and the others keep Hartree–Fock's energies, which are often too deep. The rates depend strongly on those levels, so they're rougher than the peak. It's the total over all the ions that a collision gives, but leaves out excitation followed by autoionisation. Orbitals of like energies are listed together. Atoms beyond Ne have that basis uncontracted, and SBKJC core potentials, after Huo and Kim (Chem. Phys. Lett. 319, 576). Ionisation from those cores is left out.", "on_G₀W₀'s_levels": "The same sum, on ωB97X-D3(BJ)'s orbitals in that basis, with their binding energies from PySCF's G₀W₀ (density-fitted, by analytic continuation), and with no level moved. Each estimates a band of the photoelectron spectrum, without spin–orbit coupling, though beyond about 20 eV a real band often breaks up into satellites. Levels that DFT puts deeper than 40 eV only keep DFT's energies, and are marked so. A level's make-up is Löwdin's, in the free atoms' orbitals. Each spin has levels of its own, which only roughly stand for the ion's multiplets.", "dipole_and_polarisability": "ωB97M-V without its VV10 term, in PySCF, with all electrons in x2c-TZVPPall and diffuse functions. The polarisability is the electronic part alone, from the dipole in small static fields."}, "checks_against_measurements": ["On 1 measured peak cross section of a transition metal's compound, BEB on Hartree–Fock's levels is off by 0.30 Å² (2.0%), but that is too few to judge. BEB on G₀W₀'s levels is off by 9.7%.", "The rates, and the cross sections away from the peak, aren't checked.", "On 23 measured first photoelectron bands of transition metals' compounds (mostly closed shells), G₀W₀ is off by a mean of 0.25 eV (2.6%) and at most 0.7 eV, which passes the limit of 5% that was set beforehand. Their deeper levels aren't checked.", "On 16 measured polarisabilities (of hydrides, halides, three metallocenes and OsO4), ωB97M-V is off by a mean of 0.31 Å³ (3.6%), which passes the limit of 6% that was set beforehand, as do its trends. It had no case like this one, so this counts as unchecked."], "doubts": ["Some of these results are doubtful; see the notes after them."], "vertical_ionisation_energy_eV": {"ωB97M-V": 8.94, "PBE0-D3(BJ)": 8.93, "r²SCAN-D4": 8.8, "B2GP-PLYP-D3(BJ)": 9.7, "CCSD(T)": 8.89}, "Hartree–Fock_orbitals_[binding_eV,kinetic_eV,electrons]": [[10.1, 77.4, 1, "moved to the ionisation energy"], [11.7, 84.2, 1], [12.4, 70.1, 1], [12.9, 57.3, 1], [13.2, 59.1, 1], [13.6, 65.1, 1], [14.5, 133.4, 1], [14.7, 96.9, 1], [15.1, 63.9, 1], [15.3, 115.8, 2], [15.5, 73.5, 1], [17.1, 65.5, 1], [17.9, 56.2, 1], [18.5, 68.4, 1], [31.5, 82.6, 1], [34.4, 75.2, 2], [35.8, 86.7, 1], [55.5, 83.3, 1], [56.8, 83.2, 1], [58.3, 80.2, 1], [66.5, 83.9, 3], [92.7, 45.4, 1], [100.8, 45.9, 1], [558.9, 794.4, 4]], "BEB_cross_section_Å²": {"10 eV": 0.0489, "12 eV": 0.152, "15 eV": 0.546, "20 eV": 1.7, "30 eV": 3.52, "50 eV": 5.29, "70 eV": 5.96, "100 eV": 6.21, "200 eV": 5.54, "500 eV": 3.6, "1000 eV": 2.28}, "its_peak": {"eV": 102, "Å²": 6.22}, "BEB_rate_coefficient_for_Maxwellian_electrons_m³_per_s": {"kT = 2 eV": {"value": 1e-16, "with_the_methods'_highest_and_lowest_ionisation_energies": [7.9e-17, 1.1e-16]}, "kT = 3 eV": {"value": 8.7e-16, "with_the_methods'_highest_and_lowest_ionisation_energies": [7.5e-16, 9e-16]}, "kT = 5 eV": {"value": 6.1e-15, "with_the_methods'_highest_and_lowest_ionisation_energies": [5.7e-15, 6.2e-15]}, "kT = 10 eV": {"value": 3.5e-14, "with_the_methods'_highest_and_lowest_ionisation_energies": [3.4e-14, 3.5e-14]}}, "on_G₀W₀'s_levels": {"G₀W₀_levels_[binding_eV,kinetic_eV,electrons,make-up]": [[8.9, 77.5, 1, "35% O 2p, 33% Cr 3d"], [10.6, 105.9, 1, "52% O 2p, 44% Cr 3d"], [10.6, 108.0, 1, "49% Cr 3d, 46% O 2p"], [12.0, 61.7, 2, "93% O 2p"], [12.1, 104.1, 2, "55% Cr 3d, 42% O 2p"], [12.3, 72.9, 1, "88% O 2p"], [12.7, 65.7, 1, "78% O 2p, 22% Cr 3d"], [12.8, 82.2, 1, "67% O 2p, 24% Cr 3d"], [12.9, 73.4, 2, "70% O 2p, 28% Cr 3d"], [13.2, 87.0, 1, "61% O 2p, 33% Cr 3d"], [17.4, 62.3, 2, "70% O 2p"], [27.5, 85.9, 1, "86% O 2s"], [28.1, 87.0, 1, "87% O 2s"], [30.6, 75.5, 2, "76% O 2s"], [52.1, 83.3, 2, "100% Cr 3p", "DFT's"], [53.9, 81.2, 1, "96% Cr 3p", "DFT's"], [56.4, 83.8, 3, "99% Cr 3p", "DFT's"], [82.9, 45.4, 1, "98% Cr 3s", "DFT's"], [86.3, 45.8, 1, "98% Cr 3s", "DFT's"], [522.9, 793.9, 4, "100% O 1s", "DFT's"]], "BEB_cross_section_Å²": {"10 eV": 0.0534, "12 eV": 0.218, "15 eV": 1.06, "20 eV": 2.54, "30 eV": 4.61, "50 eV": 6.58, "70 eV": 7.29, "100 eV": 7.5, "200 eV": 6.58, "500 eV": 4.22, "1000 eV": 2.66}, "its_peak": {"eV": 96, "Å²": 7.5}, "BEB_rate_coefficient_for_Maxwellian_electrons_m³_per_s": {"kT = 2 eV": 1.7e-16, "kT = 3 eV": 1.4e-15, "kT = 5 eV": 9.1e-15, "kT = 10 eV": 4.7e-14}, "agreement": "Its first level, at 8.86 eV, is 1% below ωB97M-V's vertical ionisation energy. Its peak is 21% above that on Hartree–Fock's levels, and its rate at kT = 3 eV is 59% above theirs."}, "in_ωB97M-V": {"dipole_moment_D": 2.39, "mean_polarisability_Å³": 6.24}, "atoms_in_ωB97X-D3(BJ)_Å": "Cr 0.000 0.000 0.000; O -1.473 0.208 -0.527; O 1.206 -1.257 0.330; H 1.347 -2.201 0.290", "notes_on_the_results": {"doubts": ["The double hybrid lies 0.77 eV outside the other functionals' range for the vertical ionisation energy. Either side may be wrong, as where one determinant describes a species badly.", "In ωB97M-V, CrO(OH)⁺ at the neutral's structure is a mixture of spins (⟨S²⟩ is 2.17, against 2.00 for a pure triplet), and no energy is corrected for that."]}, "run_times": ["ωB97X-D3(BJ) relaxations of a neutral species, with its vibrations, and its single points in four functionals and with spin–orbit coupling, and its ions at that structure, its Hartree–Fock orbitals and its dipole in small fields, in PySCF (4 atoms): 734 s on 4 vCPUs (AMD EPYC).", "ωB97X-D3(BJ) single points of a neutral and its cation, with the neutral's Hartree–Fock orbitals and G0W0 levels, in PySCF (4 atoms): 42 s on 4 vCPUs (AMD EPYC)."]}